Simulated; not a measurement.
{"formula": "CaAl2Sn2", "space_group": "P-3m1", "property": "Mössbauer parameters", "of": {"nucleus": "119Sn"}, "method": {"name": "r²SCAN", "program": "dft", "known_error": "In our tests its isomer shifts missed 27 measured ones by 0.12 mm/s on average, and its splittings were typically a quarter off, and too large for tin(II)."}, "notes": ["The parameters are for atoms at rest. Velocities are for the γ ray of 23.87 keV. The splitting has the sign of eQVzz, for the excited level's tabulated quadrupole moment Q of −132 mb (Stone, IAEA, INDC(NDS)-0833, 2021).", "The isomer shift is against CaSnO₃ or SnO₂, from the density at the nucleus by a straight line that is fitted to the measured shifts of 27 sites. How well it ranks similar crystals hasn't been tested.", "Spin–orbit coupling is left out, which can move the gradients at and beside Sn. In our tests it moved some heavy elements' by next to nothing, and Bi's in Bi₂Se₃ by over half."], "structure": {"cell": {"a": 4.477, "c": 7.574}, "sites": [["Ca", "1a", 0, 0, 0], ["Al", "2d", "1/3", "2/3", 0.3729], ["Sn", "2d", "1/3", "2/3", 0.7453]], "relaxed_in": "r²SCAN", "starting_structure": "a calculated one from the Alexandria database"}, "values": {"sites": {"Sn": {"isomer_shift_mm_per_s": 1.85, "quadrupole_splitting_mm_per_s": 0.04, "Vzz_1e21_V_per_m2": -0.53, "asymmetry": 0, "Vzz_axis": "along c (towards a neighbouring Al)"}}}, "ground_state": {"method": "r²SCAN", "program": "dft", "energy_above_hull_meV_per_atom": 49, "magnetic_order": "none"}, "notes_on_the_results": {"notes": ["By Löwdin's projections, Sn's valence shell holds 1.29 s and 3.19 p electrons, of which the p orbital along the axis of Vzz holds 1.11 electrons, and the two across it 1.04 each on average. These counts move charge from anions to cations, so they compare only between sites with like neighbours, and to about 0.03 electron. In our tests an imbalance of under 0.2 electron followed the gradient poorly. In a few test crystals an s electron was worth about +3.6 mm/s of shift, and a p electron −0.4."]}, "run_times": {"this_property": ["r²SCAN single point with electric field gradients (5 atoms, 3,564 k-points): 10 s on 16 vCPUs (AMD EPYC).", "r²SCAN single point with electric field gradients (5 atoms, 1,728 k-points): 13 s on 4 vCPUs (AMD EPYC).", "r²SCAN single point (5 atoms, 847 k-points): 10 s on 4 vCPUs (AMD EPYC).", "Together these used 4.2 vCPU-minutes."]}}